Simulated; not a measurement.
{"formula": "K2Co2(SO4)3", "space_group": "P2_12_12_1", "property": "relaxed structure and formation energy", "method": {"name": "r²SCAN+U (U = 2.3 eV on Co)", "program": "dft", "known_error": "On oxides and halides with a U in our tests, it missed measured formation enthalpies by 0.03 eV per atom and volumes by 1% on average. Its competing phases and elements may have used any of our builds. Put on one zero, their energies agreed within 0.13 meV per atom in nine of ten, but about one magnetic run in fifty ended in another state."}, "notes": ["A learned potential took the relaxation's first steps, and DFT finished it. No distortion of lower symmetry was looked for, except any that an order of spins or orbitals brings, so the crystal may be unstable against one.", "The hull is built from a list of measured and predicted phases of these elements, in the same method. Most of those were relaxed by a learned potential and then loosely by DFT, which in a few left the potential's cell as it was.", "The energies of the metals with a U, and of O₂, F₂ and Cl₂, each have a shift that is fitted to measured formation enthalpies.", "A label such as K1 counts that element's sites, in the structure's order.", "The formation energy is relative to bcc K, Co's fitted energy, orthorhombic S₈ and O₂'s fitted energy.", "In our tests on oxides, the gap in r²SCAN with a U missed measured ones by 0.5 eV on average, and was about as often too wide as too narrow.", "r²SCAN+U can choose the wrong magnetic order, or give one to a crystal that really has none.", "With a U, an order of the d orbitals can distort a crystal far more than it really does."], "caution": "Some of these results are doubtful; see the notes after them.", "values": {"formation_energy_eV_per_atom": -1.772, "energy_above_hull_meV_per_atom": 0, "band_gap_eV": 3.55, "gap_is_direct": true, "least_direct_gap_eV": 3.55, "density_g_per_cm3": 3.27, "volume_Å3_per_atom": 12.94, "magnetic_order": "antiferromagnetic", "kind_of_order_is_decided_in_this_method": false, "net_moment_μB_per_formula_unit": 0.0, "dimensions_of_bonding": 3, "is_polar": false, "nearest_neighbours_Å": {"S–O": 1.47, "Co–O": 2.06, "K–O": 2.8}, "neighbours": {"K1": "9 O at 2.80 to 3.12 Å [3 more O at 3.50 to 3.57 Å]", "K2": "15 O at 2.87 to 3.34 Å", "Co1": "6 O at 2.08 to 2.13 Å [CoO₆ octahedron, angles 86 to 96°]", "Co2": "6 O at 2.06 to 2.10 Å [CoO₆ octahedron, angles 80 to 96°]", "S1, S2 and S3": "4 O at 1.47 to 1.49 Å", "O1, O5 and O8": "1 S at 1.49 Å, 1 Co at 2.08 to 2.09 Å (S–O–Co 126°) and 2 K (1 at 2.80 to 2.85 and 1 at 3.28 to 3.34 Å)", "O2, O4 and O11": "1 S at 1.48 Å, 1 Co at 2.08 to 2.10 Å (S–O–Co 147 to 150°) and 3 K at 3.04 to 3.28 Å", "O3, O9 and O10": "1 S at 1.47 Å, 1 Co at 2.12 to 2.13 Å (S–O–Co 164 to 166°) and 2 K at 2.92 to 3.13 Å", "O6, O7 and O12": "1 S at 1.47 Å, 1 Co at 2.06 to 2.07 Å (S–O–Co 145 to 146°) and 1 K at 2.87 to 2.92 Å"}, "shortest_distances_of_other_pairs_Å": {"K–S": 3.39, "K–Co": 3.77}, "lowest_mixture_of_other_formulas": [{"formula": "CoSO4", "space_group": "Cmcm", "share_of_atoms": 0.632, "formation_energy_eV_per_atom": -1.553, "structure_is_from": "the Materials Project"}, {"formula": "K2SO4", "space_group": "Pnma", "share_of_atoms": 0.368, "formation_energy_eV_per_atom": -2.132, "structure_is_from": "the Materials Project"}], "energy_above_that_mixture_meV_per_atom": -5}, "structure": {"cell": {"a": 9.935, "b": 9.946, "c": 9.95}, "sites": [["K", "4a", 0.0503, 0.0513, 0.0496], ["K", "4a", 0.185, 0.3164, 0.6843], ["Co", "4a", 0.0931, 0.9092, 0.4066], ["Co", "4a", 0.1641, 0.6635, 0.8348], ["S", "4a", 0.0187, 0.221, 0.3777], ["S", "4a", 0.1232, 0.9785, 0.7185], ["S", "4a", 0.2181, 0.3752, 0.0187], ["O", "4a", 0.0011, 0.5809, 0.1703], ["O", "4a", 0.0036, 0.5523, 0.7546], ["O", "4a", 0.0369, 0.8144, 0.2232], ["O", "4a", 0.0573, 0.7445, 0.996], ["O", "4a", 0.0772, 0.3279, 0.0023], ["O", "4a", 0.0979, 0.8345, 0.7392], ["O", "4a", 0.1615, 0.2471, 0.4051], ["O", "4a", 0.1695, 0.0028, 0.5785], ["O", "4a", 0.1903, 0.7275, 0.4633], ["O", "4a", 0.225, 0.0318, 0.8122], ["O", "4a", 0.2407, 0.4999, 0.9407], ["O", "4a", 0.2464, 0.4047, 0.1604]], "relaxed_in": "r²SCAN+U (U = 2.3 eV on Co)", "before_relaxation": {"source": "a calculated one from the Materials Project", "space_group": "P2_13", "cell": {"a": 10.068}, "sites": [["K", "4a", 0.0506, 0.0506, 0.0506], ["K", "4a", 0.8154, 0.8154, 0.8154], ["Co", "4a", 0.3347, 0.3347, 0.3347], ["Co", "4a", 0.593, 0.593, 0.593], ["S", "12b", 0.0192, 0.219, 0.3766], ["O", "12b", 0.0008, 0.5581, 0.7594], ["O", "12b", 0.0039, 0.079, 0.3288], ["O", "12b", 0.0366, 0.8101, 0.225], ["O", "12b", 0.0945, 0.8394, 0.7479]]}}, "notes_on_the_results": {"notes": ["The crystal's relaxation began in space group P2_13 with 76 atoms in the primitive cell, and didn't keep that symmetry.", "Through its 6 O, each Co shares corners with 6 S. Through its 4 O, each S shares corners with 4 Co. That count leaves out K.", "Another structure of this formula, one from the Materials Project in space group P2_13, is level with the crystal, and has nearly the same volume.", "The magnetic order is undecided, since the lowest states are too close to rank with confidence.", "Occupations of the d shells' natural orbitals, out of 1 for each spin, with U = 2.3 eV on Co: Co2, majority 1.00 × 3, 0.99 × 2 and minority 1.00, 0.99, 0.09 × 2, 0.04; Co1, majority 1.00 × 3, 0.99 × 2 and minority 1.00 × 2, 0.09 × 2, 0.03.", "The electrons with a U may settle in several states, and this is the lowest that a search found in this cell. The orbitals with a U have less symmetry than the starting structure, and the atoms were free to follow.", "The band gap is direct, at the zone-boundary point k = (0, 0, 0.5). Here k is in the reciprocal axes of the conventional cell."]}, "run_times": {"relaxation_and_ground_state": ["The learned potential PET-OMat, first guess at the structure, which DFT may not use (76 atoms): 16 s on 4 vCPUs (AMD EPYC).", "r²SCAN+U single point (76 atoms, 3×3×3 k-mesh, spin-polarised): 2.6 min on 16 vCPUs (AMD EPYC).", "r²SCAN+U search for the lowest filling of the orbitals, 2 runs (76 atoms, spin-polarised, light settings): 6.1 min (2 k-points) and 29 min (4 k-points) on 16 vCPUs.", "r²SCAN+U search for the lowest filling of the orbitals (76 atoms, 2 k-points, spin-polarised, light settings): 2.1 min on 4 vCPUs (AMD EPYC).", "r²SCAN+U single point, 57 runs: from 25 s (76 atoms, 8 k-points, spin-polarised, light settings) to 6.4 min (76 atoms, 54 k-points, spin-polarised) on 16 vCPUs, summing to 91 min.", "r²SCAN+U relaxation, 5 runs (76 atoms, spin-polarised): from 2.8 min (3×3×3 k-mesh, 6 steps) to 6.0 min (3×3×3 k-mesh, 4 steps) on 16 vCPUs, summing to 20 min.", "r²SCAN+U single point with band energies, 2 runs (76 atoms, 54 k-points, spin-polarised): 3.4 min (bands at 31 k-points) and 4.9 min (bands at 58 k-points) on 16 vCPUs (AMD EPYC).", "Together these used 42 vCPU-hours."]}}